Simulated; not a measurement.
{"formula": "K2Li2PuSe4", "space_group": "C2/m", "property": "altermagnetism and spin splitting", "method": {"name": "r²SCAN+rVV10", "program": "dft", "known_error": "Its classing of a given order agreed with a second analysis for all 137 antiferromagnets in our tests, so it is as sure as the calculated order and structure."}, "notes": ["The values leave out spin–orbit coupling.", "The remaining notes are on the crystal's structure and ground state.", "A partly filled 5f shell has several states in r²SCAN, and a calculation can end in one that is up to 0.1 eV per atom above the lowest, with another gap and another ranking of the magnetic orders.", "The moments on plutonium are the spins alone, without the orbital moment, which opposes the spin and is usually as large or larger. The real moments on plutonium, and their order, may be quite different, or they may vanish. With five 5f electrons plutonium's real moment is about 1 μB at most, and with six it is zero, so a larger spin here doesn't mean a larger real moment.", "r²SCAN puts the filled 5f levels of plutonium too high and the empty ones too low, so the real gap may be much wider than r²SCAN's.", "r²SCAN+rVV10 can choose the wrong magnetic order, or give one to a crystal that really has none."], "structure": {"cell": {"a": 15.225, "b": 4.224, "c": 7.664, "beta": 110.31}, "sites": [["K", "4i", 0.1374, 0, 0.5627], ["Li", "4i", 0.3179, 0, 0.0113], ["Pu", "2a", 0, 0, 0], ["Se", "4i", 0.1966, 0, 0.178], ["Se", "4i", 0.4844, 0, 0.2371]], "relaxed_in": "r²SCAN+rVV10", "starting_structure": "a calculated one from the Alexandria database"}, "values": {"is_altermagnet": false, "largest_spin_moment_within_a_sphere_μB": 4.21}, "ground_state": {"method": "r²SCAN+rVV10", "program": "dft", "energy_above_hull_meV_per_atom": null, "magnetic_order": "antiferromagnetic"}, "notes_on_the_results": {"notes": ["In the calculated order, spins are parallel out to 4.22 Å, and opposed in all of the Pu–Pu pairs at 7.66 Å and in none at 7.90 Å. The real crystal's pattern can be another.", "It isn't an altermagnet, since a translation takes one spin's atoms to the other's, which makes the two spins' bands the same at every k-point. None of the orders that were searched is one.", "The remaining notes are on the crystal's structure and ground state.", "The gap can differ in other magnetic orders that lie close in energy.", "The f electrons can settle in several states here, and a plain start needn't reach the lowest. So after a first relaxation and search of the magnetic orders, the DFT code searched for it, on coarse settings and with no symmetry imposed. The r²SCAN+rVV10 structure and order were then found again, starting from that search's orbitals. A lower state may still exist, as in a larger cell. Each search of the orbitals was also tried with a negligible U, of 10⁻⁶ eV, which can change where it ends. The crystal isn't compared with competing phases, since their orbitals weren't searched in that way. The ground state wasn't run with spin–orbit coupling."]}}